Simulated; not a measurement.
{"formula": "Li3PS4", "space_group": "Pmn2_1", "property": "Pockels effect", "method": {"name": "r²SCAN perturbation theory for χ⁽²⁾, the Raman tensors, the Born charges and the vibrations at Γ, in a clamped cell at 0 K and at low optical frequency", "program": "The DFT code, with our own scripts for combining those by Veithen, Gonze and Ghosez's formula", "known_error": "In our tests on ten bulk crystals with gaps over 1.5 eV in r²SCAN, a main entry was typically 16% from the measured one and 0.6 to 1.3 times it, but three or four times off against films of AlN and GaN, and other entries were rougher."}, "notes": ["r is in Voigt's notation, with x, y and z along a, b and c. Symmetry gives the entries that aren't listed, and all change sign in the inverted crystal.", "Each largest value is over all polarisations of the light and directions of the field. The field's sense, which isn't given, is the one that makes r positive, and its parts' signs follow that.", "A field E changes the refractive index n by −n³rE/2.", "A direction in square brackets is a lattice vector's.", "The remaining notes are on the crystal's structure and ground state.", "The gap in r²SCAN is typically 20 to 30% too narrow, by our tests."], "structure": {"cell": {"a": 7.732, "b": 6.578, "c": 6.188}, "sites": [["Li", "2a", 0, 0.1467, 0], ["Li", "4b", 0.2435, 0.3162, 0.4904], ["P", "2a", 0, 0.8181, 0.4898], ["S", "2a", 0, 0.1117, 0.6001], ["S", "2a", 0, 0.8096, 0.1583], ["S", "4b", 0.2177, 0.6727, 0.5993]], "relaxed_in": "r²SCAN", "starting_structure": "a calculated one from the Materials Cloud three-dimensional crystals database, as copied in the data set Massive Atomic Diversity"}, "values": {"largest_r_pm_per_V": 0.93, "largest_n3r_pm_per_V": 7.06, "largest_n3r_over_the_permittivity_along_the_field_pm_per_V": 1.19, "of_the_largest_r": {"light_polarised": "along [011]", "field": "at θ = 84° from z and φ = 90° from x", "electrons_part_pm_per_V": 1.12, "ions_part_pm_per_V": -0.2, "clamped_permittivity_along_the_field": 5.96, "vibrations_that_give_most": [{"frequency_cm-1": 340, "part_pm_per_V": -0.18, "kinetic_energy": "80% on Li and 20% on S"}, {"frequency_cm-1": 181, "part_pm_per_V": 0.17, "kinetic_energy": "75% on S and 25% on Li"}, {"frequency_cm-1": 309, "part_pm_per_V": -0.11, "kinetic_energy": "76% on Li and 24% on S"}]}, "r_pm_per_V": {"r42": -0.92, "r51": -0.75, "r13": -0.69, "r23": -0.68, "r33": 0.56}, "electrons_parts_pm_per_V": {"r42": -1.14, "r51": -0.97, "r13": -0.99, "r23": -1.17, "r33": 1.52}, "ions_parts_pm_per_V": {"r42": 0.22, "r51": 0.21, "r13": 0.3, "r23": 0.49, "r33": -0.96}, "refractive_indices_for_light_polarised": {"along a": 1.96, "along b": 1.957, "along c": 1.98}}, "ground_state": {"method": "r²SCAN", "program": "dft", "energy_above_hull_meV_per_atom": 0, "magnetic_order": "none"}, "notes_on_the_results": {"notes": ["The electrons' response keeps r²SCAN's own gap, which is about 3.3 eV on its k-mesh, though a mesh can miss the band edges. The cell is clamped, as above its acoustic resonances, so the part that a piezoelectric strain adds is left out.", "The product n³r is largest for about the same light and field as r.", "The ratio of n³r to the clamped permittivity along the field is largest for about the same light and field as r."]}, "run_times": {"this_property": ["r²SCAN DFPT Raman tensors and χ⁽²⁾ with their ground state (16 atoms, 18 k-points, 48-point k-mesh for the density and further k-points of its own for the field's response): 76 s on 16 vCPUs (AMD EPYC).", "r²SCAN DFPT Γ-point phonons, permittivity and Born charges with their ground state (16 atoms, 36 k-points, further k-points of its own for the field's response): 36 s on 16 vCPUs (AMD EPYC).", "Together these used 30 vCPU-minutes."]}}